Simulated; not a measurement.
{"formula": "Y6C2TeSe3", "space_group": "C2/m", "property": "electric field gradients and quadrupole couplings", "method": {"name": "r²SCAN", "program": "dft", "known_error": "In our tests on 74 crystals, 83 quadrupole couplings of various elements lay typically 10% from the measured ones, and within 25% four times in five, though small ones can be far off."}, "notes": ["The gradients are for atoms at rest. Vzz is the tensor's principal value of largest size. A site's number counts its element's sites in the structure's order.", "Spin–orbit coupling is left out, which can move the gradients at and beside Te. In our tests it moved some heavy elements' by next to nothing, and Bi's in Bi₂Se₃ by over half."], "caution": "Some of these results are doubtful; see the notes after them.", "structure": {"cell": {"a": 17.454, "b": 3.897, "c": 8.156, "beta": 103.17}, "sites": [["Y", "4i", 0.1775, 0, 0.1374], ["Y", "4i", 0.1792, 0, 0.5624], ["Y", "4i", 0.4714, 0, 0.7187], ["C", "4i", 0.328, 0, 0.6594], ["Te", "2a", 0, 0, 0], ["Se", "2c", 0, 0, 0.5], ["Se", "4i", 0.3404, 0, 0.165]], "relaxed_in": "r²SCAN", "starting_structure": "a calculated one from the Alexandria database"}, "values": {"sites": {"Y1": {"Vzz_1e21_V_per_m2": 2.11, "asymmetry": 0.47}, "Y2": {"Vzz_1e21_V_per_m2": 2.3, "asymmetry": 0.81}, "Y3": {"Vzz_1e21_V_per_m2": -3.02, "asymmetry": 0.66}, "C": {"Vzz_1e21_V_per_m2": -0.66, "asymmetry": 0.18, "Vzz_axis": "towards a neighbouring Y"}, "Te": {"Vzz_1e21_V_per_m2": 7.99, "asymmetry": 0.2}, "Se1": {"Vzz_1e21_V_per_m2": 4.44, "asymmetry": 0.11}, "Se2": {"Vzz_1e21_V_per_m2": 4.09, "asymmetry": 0.08}}}, "ground_state": {"method": "r²SCAN", "program": "dft", "energy_above_hull_meV_per_atom": 44, "magnetic_order": "none"}, "notes_on_the_results": {"notes": ["By Löwdin's projections, C's p orbital along the axis of Vzz holds 1.19 electrons, and the two across it 1.16 each on average. These counts move charge from anions to cations, so they compare only between sites with like neighbours, and to about 0.03 electron. In our tests an imbalance of under 0.2 electron followed the gradient poorly.", "At Y1, Y2, Y3, Te, Se1 and Se2, a coarser mesh of k-points may change the gradient by up to a quarter, or by 0.04 × 10²¹ V/m² where it is small.", "Where the asymmetry is near 1, Vzz's sign and axis say little."]}, "run_times": {"this_property": ["r²SCAN single point with electric field gradients, 2 runs (12 atoms): 18 s (405 k-points) and 23 s (756 k-points) on 16 vCPUs (AMD EPYC).", "r²SCAN single point (12 atoms, 405 k-points): 22 s on 16 vCPUs (AMD EPYC).", "Together these used 17 vCPU-minutes."]}}